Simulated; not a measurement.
{"material": "amorphous Al₆₈Si₃₂ oxide", "family": "silicate glasses and oxynitrides", "design": {"base": "Al", "second": "Si", "second_percent": 32, "third": null, "third_percent": 0, "fourth": null, "fourth_percent": 0, "nitrogen": 0}, "nominal_atomic_percent": {"Al": 25.56, "O": 62.41, "Si": 12.03}, "method": "The learned potential PET-MAD-S 1.6 cooled 6 melts of about 100 atoms (starting temperature 3700 to 4400 K) at 81 to 96 K/ps, with its pressure corrected to DFT's, to 45% of their starting temperature, and then to 300 K in a few ps. r²SCAN+rVV10 then relaxed each glass's atoms and volume at 0 K. Springs kept the hot anions from pairing. So fast a quench leaves more disorder than a real glass has, and the composition may really crystallise or unmix. VASP then calculated the cells in r²SCAN+rVV10 at one k-point, without spin. A cell counts as relaxed if no force is over 0.15 eV/Å. A learned potential proposes how the ions follow a strain or a field, and directions in which it slides are pinned. That can leave one cell's modulus a fifth too high. The moduli are Voigt's averages, an upper bound. Neighbours are counted within 1.32 times the cation's usual distance to its three nearest anions, and their means are over the cations. The mean bond length averages each kind of bond's median. The formation energy is from the elements' crystals and molecules, whose runs had their own cutoff and k-meshes, with no correction. The electrons' responses are plain r²SCAN's. The spectrum is of independent electrons on a finer mesh, with the empty bands raised by HSE06's shift. Tauc's line is fitted where α is 30,000 to 200,000 per cm, and no gap is given where it ends well below the cells' lowest transitions. The index is at 633 nm, from ε∞ in a finite field, with that spectrum's dispersion.", "check_against_measurements": {"summary": "Against measurements on dense films and bulk glasses of oxides and oxynitrides, this method's mean error, and its root-mean-square error in a change, were: density 1% low and 5% (45 cases); Young's modulus 18% low and 21% (29 cases); index 1% high and 3% (34 cases); dielectric constant κ 3% low and 37% (76 cases); Tauc gap 13% low and 23% (31 cases, and 1 with no value). Over amorphous materials of all sorts, they were 1% high and 2% for 50 bond lengths, and 1% high and 13% for 53 coordination numbers. No formation energy or thermal conductivity was compared.", "properties": {"density": {"bar": "met", "least_change_taken_as_resolved": "12%"}, "Young's modulus": {"bar": "missed, with an error in a change of 21% (23% among films), against a bar of 11% and 64% for predicting no change", "least_change_taken_as_resolved": "26%"}, "refractive index": {"bar": "missed, with an error in a change of 4.1% among films, against a bar of 3.5% and 19% for predicting no change", "least_change_taken_as_resolved": "7%"}, "dielectric constant κ": {"bar": "missed, with an error in a change of 37% (45% among films), against a bar of 15% and 90% for predicting no change", "least_change_taken_as_resolved": "57%"}, "Tauc gap": {"bar": "missed, with an error in a change of 23%, against a bar of 9% and 39% for predicting no change", "least_change_taken_as_resolved": "26%"}, "mean bond length": {"bar": "missed, with an error in a change of 2.7% among films, against a bar of 2% and 22% for predicting no change", "least_change_taken_as_resolved": "4%"}, "mean coordination number": {"bar": "missed, with an error in a change of 13% (15% among films), against a bar of 10% and 69% for predicting no change", "least_change_taken_as_resolved": "17%"}}}, "density_g_per_cm3": {"mean": 2.846, "standard_error": 0.04, "cells": 6}, "youngs_modulus_gpa": {"mean": 117.81, "standard_error": 6.126, "cells": 6}, "refractive_index": {"mean": 1.617, "standard_error": 0.004, "cells": 4}, "static_dielectric_constant": {"mean": 7.286, "standard_error": 0.323, "cells": 4}, "tauc_gap_ev": {"mean": 5.93, "standard_error": 0.061, "cells": 4}, "mean_coordination": {"mean": 4.345, "standard_error": 0.041, "cells": 6}, "mean_bond_length_angstrom": {"mean": 1.754, "standard_error": 0.003, "cells": 6}, "formation_energy_ev_per_atom": {"mean": -3.091, "standard_error": 0.004, "cells": 6}, "reuss_lower_bound_on_youngs_modulus_gpa": 108.398, "neighbours": {"Al": {"O": {"number": 4.494, "median_distance_angstrom": 1.807}}, "O": {"Al": {"number": 1.845, "median_distance_angstrom": 1.807}, "Si": {"number": 0.773, "median_distance_angstrom": 1.626}}, "Si": {"O": {"number": 4.028, "median_distance_angstrom": 1.626}}}, "spectrum": {"note": "Near and below the gap it includes the defect states that so fast a quench leaves.", "photon_energy_ev": [4.9, 5.4, 5.9, 6.4, 6.9, 7.4, 7.9, 8.4, 8.9], "epsilon_2": [0.0, 0.003, 0.013, 0.067, 0.145, 0.286, 0.455, 0.678, 0.834]}, "notes_on_the_results": {"remarks": ["HSE06's highest filled and lowest empty levels at Γ, which may be a defect's, lie 5.27, 5.59, 5.70, 5.35 eV apart in the cells. It puts the six levels on each side of the gap 1.16 eV further apart, on average, than r²SCAN does.", "Tauc's line is fitted to the cells' mean r²SCAN spectrum of independent electrons, raised by that much, where α is 30,000 to 200,000 cm⁻¹. α first reaches 10,000 cm⁻¹ at 6.35 eV and 100,000 cm⁻¹ at 7.95 eV.", "The cells' own indices are 1.627, 1.606, 1.622, 1.615, and those cells' mean density is 2.894 g/cm³."]}, "run_times": ["melt and quench on the learned potential PET-MAD-S 1.6, 3 runs (101 atoms): 3,037 to 3,543 s each on 4 vCPUs (Intel Xeon).", "r²SCAN+rVV10 relaxation in VASP, 6 runs (96 to 101 atoms): 152 to 257 s each on 16 vCPUs (AMD EPYC, Intel Xeon).", "r²SCAN response to a field in VASP, 4 runs (96 to 101 atoms): 457 to 844 s each on 16 vCPUs (AMD EPYC, Intel Xeon).", "r²SCAN+rVV10 force constants in VASP, 4 runs (96 to 101 atoms): 263 to 536 s each on 16 vCPUs (AMD EPYC).", "r²SCAN+rVV10 elastic constants in VASP, 6 runs (96 to 101 atoms): 475 to 1,130 s each on 16 vCPUs (AMD EPYC).", "HSE06 levels in VASP, 4 runs (96 to 101 atoms): 110 to 150 s each on 16 vCPUs (AMD EPYC).", "r²SCAN optical spectrum in VASP, 4 runs (96 to 101 atoms): 323 to 640 s each on 16 vCPUs (AMD EPYC, Intel Xeon).", "r²SCAN response to a field in VASP (again, by damped steps, as the Born charges had missed their sum rule) (101 atoms): 939 s on 16 vCPUs (Intel Xeon).", "melt and quench on the learned potential PET-MAD-S 1.6 (with VASP's single points, to correct its pressure), 3 runs (96 to 101 atoms): 6,021 to 6,425 s each on 4 vCPUs (AMD EPYC)."]}